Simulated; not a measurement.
{"formula": "Ag2HgSnS4", "space_group": "I-42m", "property": "Seebeck coefficient against doping and temperature", "of": {"carriers": "electrons"}, "method": {"name": "Boltzmann equation at a constant relaxation time, on HSE06's bands with spin–orbit coupling, as our own script fitted them to its levels and r²SCAN's", "program": "The DFT code and BoltzTraP2 26.3.1", "known_error": "In our tests on 16 doped crystals with gaps under 1 eV in r²SCAN, it missed 66 measured coefficients by 20 μV/K in the median, and nine in ten by under 70."}, "notes": ["BoltzTraP2 interpolated the bands from 135 k-points that symmetry leaves distinct, and misses further points near the edges by about 1 meV.", "Each mass is that of one parabolic band with as many electrons and the same conductivity or Seebeck coefficient.", "The values without an axis are for grains of all orientations side by side.", "While one sign of carrier conducts, the coefficient depends on how the relaxation time changes with energy, and not on its length. The second set of values has scattering in proportion to the density of states, which in doped crystals missed measurements by more, nearly always falling short, and sometimes had the wrong sign.", "The highest power factor is sought among the dopings of 10¹⁷ to 10²¹ per cm³ that give the coefficient the carriers' own sign, and leave the Fermi level within 0.5 eV of the gap.", "Doping only moves the Fermi level in the static crystal's bands, which is crude at 10²¹ per cm³. Phonon drag and polarons are left out, and whether the crystal can be so doped or so heated isn't calculated.", "The remaining notes are on the crystal's structure and ground state.", "r²SCAN+rVV10 puts Cu's and Ag's filled d levels too high, so such a compound's gap is typically 0.6 to 1.1 eV too narrow, and can close."], "caution": "Some of these results are doubtful; see the notes after them.", "structure": {"cell": {"a": 5.719, "c": 11.889}, "sites": [["Ag", "4d", 0, 0.5, 0.25], ["Hg", "2a", 0, 0, 0], ["Sn", "2b", 0, 0, 0.5], ["S", "8i", 0.2385, 0.2385, 0.3772]], "relaxed_in": "r²SCAN+rVV10", "starting_structure": "a calculated one from the Alexandria database"}, "values": {"net_doping_per_cm3": [1e+18, 1e+19, 1e+20, 1e+21], "seebeck_coefficient_microvolt_per_K": {"300 K": [-241, -88, -26, null], "600 K": [-334, -156, -51, null], "900 K": [-390, -207, -77, null]}, "seebeck_coefficient_with_scattering_by_density_of_states_microvolt_per_K": {"300 K": [-188, -50, -5, null], "600 K": [-273, -101, -12, null], "900 K": [-326, -143, -22, null]}, "seebeck_coefficient_by_axis_microvolt_per_K": {"a": {"300 K": [-241, -88, -25, null], "600 K": [-334, -156, -51, null], "900 K": [-390, -207, -77, null]}, "c": {"300 K": [-241, -89, -26, null], "600 K": [-335, -157, -51, null], "900 K": [-390, -207, -77, null]}}, "conductivity_over_relaxation_time_1e18_per_ohm_m_s": {"300 K": [0.19, 1.7, 11, null], "600 K": [0.17, 1.6, 11, null], "900 K": [0.16, 1.5, 11, null]}, "conductivity_over_relaxation_time_by_axis_1e18_per_ohm_m_s": {"a": {"300 K": [0.2, 1.8, 12, null], "600 K": [0.18, 1.6, 11, null], "900 K": [0.16, 1.5, 11, null]}, "c": {"300 K": [0.18, 1.6, 11, null], "600 K": [0.16, 1.5, 11, null], "900 K": [0.15, 1.4, 10, null]}}, "undoped_seebeck_coefficient_microvolt_per_K": {"600 K": -552, "900 K": -359}, "undoped_seebeck_coefficient_with_scattering_by_density_of_states_microvolt_per_K": {"600 K": -796, "900 K": -521}, "undoped_seebeck_coefficient_by_axis_microvolt_per_K": {"a": {"600 K": -561, "900 K": -363}, "c": {"600 K": -533, "900 K": -349}}, "undoped_conductivity_over_relaxation_time_1e18_per_ohm_m_s": {"600 K": 0.0004, "900 K": 0.018}, "undoped_conductivity_over_relaxation_time_by_axis_1e18_per_ohm_m_s": {"a": {"600 K": 0.00041, "900 K": 0.018}, "c": {"600 K": 0.00039, "900 K": 0.017}}, "undoped_carriers_of_each_sign_per_cm3": {"600 K": 2000000000000000.0, "900 K": 9.6e+16}, "fermi_level_above_the_conduction_band_bottom_eV": {"300 K": [0.0, 0.11, 0.42, null], "600 K": [-0.07, 0.09, 0.41, null], "900 K": [-0.16, 0.05, 0.39, null]}, "conductivity_mass_in_electron_masses": {"300 K": [0.15, 0.17, 0.25, null], "600 K": [0.17, 0.18, 0.25, null], "900 K": [0.18, 0.19, 0.26, null]}, "seebeck_mass_in_electron_masses": {"300 K": [0.14, 0.14, 0.18, null], "600 K": [0.14, 0.15, 0.19, null], "900 K": [0.15, 0.16, 0.19, null]}, "highest_power_factor_over_relaxation_time_1e10_W_per_m_K2_s": {"300 K": 1.4, "600 K": 3.9, "900 K": 7.1}, "doping_at_that_power_factor_per_cm3": {"300 K": 4e+18, "600 K": 1e+19, "900 K": 3e+19}, "seebeck_coefficient_at_that_power_factor_microvolt_per_K": {"300 K": -133, "600 K": -134, "900 K": -133}, "gap_of_these_bands_eV": 0.96}, "ground_state": {"method": "r²SCAN+rVV10", "program": "dft", "energy_above_hull_meV_per_atom": 21, "magnetic_order": "none"}, "notes_on_the_results": {"notes": ["The bands are r²SCAN's, corrected by a fit to HSE06's own levels at 53 k-points. Near the edges the fit misses a point that is left out of it by about 3 meV, on average.", "The bands have a gap of 0.96 eV, against a gap of 0.28 eV in r²SCAN with spin–orbit coupling. HSE06 was made self-consistent on a thin k-mesh, which can widen a narrow gap by about 0.05 eV.", "Within 0.3 eV of their bottom, the conduction bands have minima at Γ (one valley).", "The undoped values hang on the gap, and the coefficient above all on the assumption that electrons and holes have the same relaxation time. At 600 and 900 K they hold only for a perfect crystal, since a real one's defects can outnumber so few carriers. At 600 K the coefficient can be tens of μV/K off, since the sums count no state over 18 kT from the Fermi level. At 300 K the gap is too wide for the sums to give them.", "A null Seebeck coefficient at one doping is where the Fermi level would lie over 0.5 eV beyond the gap, which wasn't calculated."]}, "run_times": {"this_property": ["r²SCAN single point, 2 runs (8 atoms): 8 s (75 k-points) and 12 s (200 k-points) on 4 vCPUs (AMD EPYC).", "r²SCAN single point with band energies, 2 runs (8 atoms, 147 k-points): 10 s (bands at 3 k-points) and 20 s (bands at 70 k-points) on 4 vCPUs (AMD EPYC).", "r²SCAN+SOC single point with band energies, 4 runs (8 atoms, 5×5×5 k-mesh): from 13 s (bands at 12 k-points) to 30 s (bands at 77 k-points) on 16 vCPUs (AMD EPYC), summing to 81 s.", "r²SCAN+SOC single point with band energies (8 atoms, 5×5×5 k-mesh, bands at 5 k-points): 32 s on 4 vCPUs (AMD EPYC).", "Gaussian-process model of a hybrid's correction to the bands, 3 runs: 1 to 2 s each on 4 vCPUs (AMD EPYC), summing to 5 s.", "HSE06+SOC single point with band energies, 2 runs (8 atoms, 16 k-points, light settings): 2.9 min (bands at 20 k-points) and 3.8 min (bands at 28 k-points) on 16 vCPUs (AMD EPYC).", "BoltzTraP2, band interpolation and Boltzmann transport (8 atoms, 8 bands, 135 irreducible k-points): 8 s on 4 vCPUs (AMD EPYC).", "BoltzTraP2, band interpolation and search for valleys (8 atoms, 8 bands, 135 irreducible k-points): 9 s on 4 vCPUs (AMD EPYC).", "Together these used 2.3 vCPU-hours."]}}